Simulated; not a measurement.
{"formula": "CuC2NH2Br", "space_group": "P-1", "property": "one free layer's structure and bands, and the energy to peel it off the crystal", "method": {"name": "r²SCAN+rVV10, with HSE06 for the gap that is marked so", "program": "dft", "known_error": "In our tests its exfoliation energies lay within the wide scatter of measurements for three crystals and 35% under the one measurement for a fourth, the gaps of 11 monolayers were on average a fifth narrower than tunnelling spectra give on a substrate (which itself narrows them), and the ionisation energies of three dichalcogenides were within 0.15 eV of the usual values on a substrate, so that with the narrow gaps their affinities came out 0.4 to 0.6 eV too large, while wide-gap BN's ionisation energy was 1.5 eV too small. Those tests were all without HSE06."}, "notes": ["Here k is in the reciprocal vectors of the layer's cell.", "The layer's values leave out spin–orbit coupling.", "The shortest contact between the crystal's layers is H–H.", "The layer was relaxed with about 14 Å of vacuum between its images, keeping its symmetry, and wasn't tested for distortions or unstable vibrations.", "The space group and the ground state are the bulk crystal's, as are the sizes of the errors in the later notes, though their warnings about the method hold for the layer too.", "The remaining notes are on the crystal's structure and ground state.", "r²SCAN binds monovalent Cu in halides too weakly against divalent Cu and the metal, by 0.3 to 0.5 eV for each Cu atom in our tests against measurement. So it makes the real CuCl, CuBr and CuI unstable, and halides with less Cu too stable.", "r²SCAN+rVV10 puts Cu's and Ag's filled d levels too high, so such a compound's gap is typically 0.6 to 1.1 eV too narrow, and can close."], "caution": "Some of these results are doubtful; see the notes after them.", "values": {"exfoliation_energy_meV_per_Å2": null, "layer_band_gap_eV": null, "layer_spacing_in_the_crystal_Å": 5.92, "shortest_contact_between_layers_Å": 2.78}, "structure": {"free_layer": {"layer_group_in_its_standard_setting": "p-1", "cell": {"a": 3.779, "b": 8.349, "gamma": 99.25}, "columns": ["element", "x", "y", "height_Å"], "atoms": [["Cu", 0.2168, 0.4038, -0.4], ["Cu", 0.7832, 0.5962, 0.4], ["C", 0.1724, 0.0636, -1.089], ["C", 0.0678, 0.8981, -0.963], ["C", 0.9322, 0.1019, 0.963], ["C", 0.8276, 0.9364, 1.089], ["N", 0.1061, 0.1676, -0.129], ["N", 0.8939, 0.8324, 0.129], ["H", 0.3135, 0.1164, -1.968], ["H", 0.1216, 0.8144, -1.738], ["H", 0.8784, 0.1856, 1.738], ["H", 0.6865, 0.8836, 1.968], ["Br", 0.74, 0.4767, -1.887], ["Br", 0.26, 0.5233, 1.887]], "relaxed_in": "r²SCAN+rVV10"}, "bulk_crystal": {"cell": {"a": 3.772, "b": 6.897, "c": 7.734, "alpha": 109.03, "beta": 99.26, "gamma": 95.76}, "sites": [["Cu", "2i", 0.1986, 0.443, 0.3728], ["C", "2i", 0.1148, 0.8262, 0.0098], ["C", "2i", 0.1887, 0.0068, 0.1643], ["N", "2i", 0.0746, 0.1826, 0.1561], ["H", "2i", 0.2102, 0.6857, 0.0181], ["H", "2i", 0.3403, 0.0117, 0.2976], ["Br", "2i", 0.2698, 0.3325, 0.6508]], "relaxed_in": "r²SCAN+rVV10", "starting_structure": "a measured one from the Crystallography Open Database"}}, "ground_state": {"method": "r²SCAN+rVV10", "program": "dft", "energy_above_hull_meV_per_atom": 209, "magnetic_order": "none"}, "notes_on_the_results": {"notes": ["The state of the free layer is in doubt, since its cell was still changing at our limit on its steps. So the relaxed layer's figures are unreliable, and none is given as a value. Its structure is given as its runs left it.", "Where the edges lie is less sure than the gap, since other valleys may come close.", "In HSE06, by the DFT code, at the same positions and without spin–orbit coupling, the layer's gap is 1.80 eV, indirect by 0.19 eV. The crystal's gap in HSE06 is 2.08 eV."]}, "run_times": {"this_property": ["r²SCAN+rVV10 single point, 6 runs (14 atoms): from 5 s (90 k-points) to 7 s (32 k-points, cell with vacuum) on 16 vCPUs (AMD EPYC), summing to 38 s.", "r²SCAN+rVV10 single point (14 atoms, 18 k-points, cell with vacuum): 16 s on 4 vCPUs (AMD EPYC).", "r²SCAN+rVV10 relaxation in a fixed cell, 13 runs (14 atoms): from 7 s (18 k-points, cell with vacuum, 4 steps) to 12 s (18 k-points, cell with vacuum, 6 steps) on 16 vCPUs (AMD EPYC), summing to 2.2 min.", "r²SCAN+rVV10 single point with band energies, 3 runs (14 atoms, 32 k-points, cell with vacuum): from 7 s (bands at 15 k-points) to 17 s (bands at 141 k-points) on 16 vCPUs (AMD EPYC), summing to 36 s.", "HSE06 single point with band energies (14 atoms, 30 k-points, bands at 7 k-points): 41 s on 32 vCPUs (AMD EPYC).", "HSE06 single point with band energies (14 atoms, 96 k-points, bands at 5 k-points): 28 s on 16 vCPUs (AMD EPYC).", "Together these used 85 vCPU-minutes."]}}